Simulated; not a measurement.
{"formula": "Ba4UPu3O12", "space_group": "P-1", "property": "orbital make-up of the electronic states", "method": {"name": "r²SCAN+U (U = 1 eV on uranium and 1 eV on Pu), with Löwdin's projections of the states", "program": "dft", "known_error": "We haven't tested it with a U on an f shell, and without a U another choice of orbitals often changes a share by 10 to 60% of itself, and typically moves a centre by 0.1 eV, or by 0.3 for an early metal's d and 0.7 for a metal's p."}, "notes": ["The DFT code projects the states on free atoms' orbitals, made orthogonal by Löwdin's method, and our own script averages over energy, so counts and shares are approximate.", "A shell's centre is the mean energy of the middle 80% of its filled states, over all its element's atoms, and its marks are the means around their 10% and 90% points. Its count includes its share of the bonds, so a formally empty shell has one too.", "What a shell has below the lowest energy that is counted, as in the 2s bands of N, O and F, is left out, so its count can be short.", "Energies are from the valence-band top, and states are counted down to −12 eV, or −17 for Ba 5p. A shell may have gaps between its marks, so its centre is a mean and needn't be a level. Weight in a distant band can pull a mark far out, and the centre too.", "The U lowers the filled states of the shell that it acts on and raises the empty ones, so these figures depend on its size.", "In reality the 5f states of U and Pu are much changed by spin–orbit coupling and by correlation, which are left out, so their figures are only a rough guide.", "The shares of the highest filled and the lowest empty state are means over any states that are degenerate with them. Those within 0.3 eV can differ, since a flatter band nearby can outweigh that state.", "The rest of the states lies in shells that aren't named, such as most elements' outer s, or in no orbital, as between the atoms. Most metals' empty p shells aren't projected on, so their neighbours' counts and shares take in part of that weight.", "The empty d shell of Ba is projected on for the shares, and not for the counts.", "The d shells of Ba, U and Pu are wide enough to take in part of the neighbours' states, so their weight in the filled states can be too high.", "These states are calculated without spin–orbit coupling, which would split Ba 5p.", "The remaining notes are on the crystal's structure and ground state.", "The ground state's moments on uranium and plutonium are the spins alone, without the orbital moments that spin–orbit coupling brings. The real moments on uranium and plutonium, and their order, may be quite different, or they may vanish.", "In our tests on UO₂, CeO₂ and CeF₃, the gap in r²SCAN+U was about 1 to 3 eV too narrow (against the measured gaps in Chen and Kaltsoyannis, J. Phys. Chem. C 126, 11426, 2022; Lukens et al., Chemical Science, 2023; and Itoh et al., Journal of Luminescence, 2009).", "With spin–orbit coupling a gap in r²SCAN+U is usually too narrow, so it needn't be nearer the real one than the gap without.", "r²SCAN+U can choose the wrong magnetic order, or give one to a crystal that really has none.", "With a U, an order of the f orbitals can distort a crystal far more than it really does."], "caution": "The crystal's structure or ground state is in some doubt; see the notes after the results.", "values": {"filled_shells": {"Ba 5p": {"electrons_per_atom": 5.9, "centre_eV": -13.43, "lower_mark_eV": -13.7, "upper_mark_eV": -12.8}, "U 6d": {"electrons_per_atom": 1.6, "centre_eV": -5.13, "lower_mark_eV": -5.7, "upper_mark_eV": -4.2}, "U 5f": {"electrons_per_atom": 2.6, "centre_eV": -2.8, "lower_mark_eV": -4.6, "upper_mark_eV": -1.2}, "Pu 6d": {"electrons_per_atom": 1.4, "centre_eV": -4.64, "lower_mark_eV": -5.5, "upper_mark_eV": -3.5}, "Pu 5f": {"electrons_per_atom": 5.0, "centre_eV": -1.74, "lower_mark_eV": -4.1, "upper_mark_eV": -0.2}, "O 2p": {"electrons_per_atom": 4.8, "centre_eV": -4.01, "lower_mark_eV": -5.3, "upper_mark_eV": -2.9}}, "shares_within_0.3_eV_of_the_valence_band_top_percent": {"Pu 5f": 90, "O 2p": 6, "Ba 5d": 1, "Pu 6d": 1, "U 5f": 1, "the rest": 1}, "shares_within_0.3_eV_of_the_conduction_band_bottom_percent": {"Pu 5f": 83, "O 2p": 8, "U 5f": 3, "Ba 5d": 2, "Pu 6d": 1, "the rest": 3}, "shares_of_the_highest_filled_state_percent": {"Pu 5f": 94, "O 2p": 4, "the rest": 2}, "shares_of_the_lowest_empty_state_percent": {"Pu 5f": 84, "O 2p": 5, "U 5f": 4, "Ba 5d": 4, "Pu 6d": 1, "the rest": 2}, "other_spins_edge_below_the_valence_band_top_eV": 2.39, "other_spins_edge_above_the_conduction_band_bottom_eV": 1.1, "top_and_bottom_have_opposite_spins": false}, "structure": {"cell": {"a": 7.616, "b": 7.632, "c": 7.633, "alpha": 108.17, "beta": 110.02, "gamma": 110.16}, "sites": [["Ba", "1a", 0, 0, 0], ["Ba", "1e", 0.5, 0.5, 0], ["Ba", "1f", 0.5, 0, 0.5], ["Ba", "1g", 0, 0.5, 0.5], ["U", "1b", 0, 0, 0.5], ["Pu", "1c", 0, 0.5, 0], ["Pu", "1d", 0.5, 0, 0], ["Pu", "1h", 0.5, 0.5, 0.5], ["O", "2i", 0.0121, 0.7646, 0.2616], ["O", "2i", 0.1849, 0.4385, 0.2373], ["O", "2i", 0.1889, 0.9484, 0.7443], ["O", "2i", 0.2916, 0.2441, 0.5605], ["O", "2i", 0.3092, 0.7494, 0.0555], ["O", "2i", 0.4967, 0.7589, 0.7494]], "relaxed_in": "r²SCAN+U (U = 1 eV on uranium and 1 eV on Pu)", "starting_structure": "a calculated one from the Alexandria database"}, "ground_state": {"method": "r²SCAN+U", "program": "dft", "energy_above_hull_meV_per_atom": 17, "magnetic_order": "ferromagnetic", "kind_of_order_is_decided_in_this_method": false}, "notes_on_the_results": {"notes": ["The highest energy at which Ba 5p holds most of the states is −13.13 eV, and the next band begins 7.15 eV above that.", "The remaining notes are on the crystal's structure and ground state.", "The crystal's relaxation moved far from the starting structure.", "The crystal's relaxation began in space group Im-3m with 20 atoms in the primitive cell, and didn't keep that symmetry.", "The magnetic order is undecided, since the lowest states are too close to rank with confidence.", "The electrons with a U may settle in several states, and this is the lowest that a search found in this cell."]}, "run_times": {"this_property": ["r²SCAN+U single point with density of states, 2 runs (20 atoms, 5×5×5 k-mesh, 9×9×9 k-mesh for the density of states, spin-polarised): 8.1 to 8.2 min each on 16 vCPUs (Intel Xeon).", "Of these, the runs added for the analysis of the shells (methods run: r²SCAN+U) used 2.2 vCPU-hours.", "Of these, the runs added for the analysis of the band edges (methods run: r²SCAN+U) used 2.2 vCPU-hours.", "A calculation may also rest on runs that weren't added for it."]}}